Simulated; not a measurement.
{"formula": "Hf2Pd2AlSb", "space_group": "I-42d", "property": "point defect", "of": {"defect": "O on Sb's site"}, "method": {"name": "r²SCAN supercell at one k-point, searched from several starting structures in PBEsol, corrected for its size, and set against HSE06's band edges", "program": "VASP 6.6.1, with our DFT code for the band edges and the permittivity, and pydefect 0.10.1 for the correction"}, "notes": ["Charges from +1 to −3 were calculated, in a supercell of 60 atoms whose images lie 11.7 Å apart. There, at one mean-value k-point, away from Γ, VASP relaxed 23 defect structures with PBEsol, and then, with r²SCAN, the best at each charge that the defect held. A relaxation stops, often at its first step in the second functional, once it is predicted to gain under 4 meV more in the first or 8 meV in the second, and that gain is counted. One that runs out of steps may have up to 50 meV left. The size correction (after Kumagai and Oba) uses a static permittivity of 22 to 23 by axis.", "This method has missed carriers that trap themselves on low-spin Co in its oxides, so it may miss one on Pd here, and a level near a band edge may in truth be deeper.", "O₂ is taken as no richer than at 1000 K and 1 bar, and all else is at 0 K.", "The remaining notes are on the crystal's structure and ground state.", "In an intermetallic compound, boride, carbide or silicide of a transition metal, the gap in r²SCAN can be too wide as well as too narrow."], "caution": "Some of these results are doubtful; see the notes after them.", "values": {"host_band_gap_eV": 0.69, "stable_charges": [0, -1], "further_charges_may_be_stable": true, "transition_levels": [{"charges": "0/-1", "above_valence_band_eV": 0.24, "below_conduction_band_eV": 0.45, "kind": "probably a shallow acceptor"}], "formation_energy_with_fermi_level_at_valence_band_top_eV": {"+1": 5.41, "0": 5.3, "-1": 5.54, "-2": 6.24, "-3": 7.12}, "formation_energy_with_fermi_level_in_mid_gap_eV": 5.19, "growth_for_these_energies": {"favours_the_defect": "most", "chemical_potentials_from_elements_at_0_K_eV": {"O": -5.51, "Sb": -0.86}, "in_equilibrium_with": ["solid HfSb from the Materials Project", "solid HfO₂ from the Materials Project", "solid HfPd₃ from the Materials Project", "solid HfPdAl (structure by analogy)"]}, "unpaired_electrons": {"0": 1, "-1": 0}}, "structure": {"cell": {"a": 6.245, "c": 12.492}, "sites": [["Hf", "8c", 0, 0, 0.2449], ["Pd", "8d", 0.2425, 0.25, 0.125], ["Al", "4a", 0, 0, 0], ["Sb", "4b", 0, 0, 0.5]], "relaxed_in": "r²SCAN", "starting_structure": "a calculated one from the Open Quantum Materials Database"}, "ground_state": {"method": "r²SCAN", "program": "our DFT code", "energy_above_hull_meV_per_atom": 0, "magnetic_order": "none"}, "notes_on_the_results": {"notes": ["Aligned by the mean electrostatic potential, HSE06's valence-band top lies 0.12 eV below r²SCAN's, and its conduction-band bottom 0.02 eV below r²SCAN's, whose gap is 0.59 eV with the supercell's settings. These values leave out spin–orbit coupling, which narrows the ground state's gap by 0.02 eV. Unless it is said below, a deep level stays put while those edges move, so its depth changes by that edge's shift.", "No positive state was found to be stable in the gap (though the crossing (+1/0) lies only 0.12 eV inside the valence band). At a charge of 0 the hole has a wide orbital made of the band's own states, so that hole's energy is counted from the valence-band top, and moves with it from r²SCAN to HSE06.", "At a charge of 0, with one unpaired electron and 62% of the atoms' spin on four Hf, one Pd and one O, it has 3 Hf at 2.01 to 3.22 Å and 1 Pd at 2.31 Å, where Sb had 4 Pd at 2.73 Å and 6 Hf at 3.12 to 3.19 Å (of which 3 Hf are now 3.88 to 4.36 Å away and 3 Pd are now 3.01 to 4.16 Å away), and lies 1.5 Å off the site. At a charge of −1, it has 3 Hf at 2.01 to 3.20 Å and 1 Pd at 2.31 Å, where Sb had 4 Pd at 2.73 Å and 6 Hf at 3.12 to 3.19 Å (of which 3 Hf are now 3.91 to 4.38 Å away and 3 Pd are now 3.04 to 4.21 Å away), and lies 1.6 Å off the site.", "At a charge of +1 it or the atoms near it can rearrange, but the best such structure that was found misses being stable by 0.12 eV where it comes nearest: it has 3 Hf at 2.02 to 2.26 Å and 2 Pd at 2.81 to 2.84 Å, where Sb had 4 Pd at 2.73 Å and 6 Hf at 3.12 to 3.19 Å (of which 3 Hf are now 4.20 to 4.41 Å away and 2 Pd are now 2.96 to 4.26 Å away), and lies 1.6 Å off the site.", "The following capture's numbers are only for information, and aren't settled, since a carrier has a wide orbital, which so small a cell confines. At a charge of 0 the defect can capture an electron from the conduction-band bottom, which frees 0.45 eV. The atoms then move, by 1.0 amu^½ Å in mass-weighted distance, and give 0.03 eV to phonons, so the emission peaks at 0.42 eV. They relax too little within the cell for the phonons' energy to be told from noise, but by a classical estimate the band is 0.09 eV wide at half its height at 300 K. As it came, that energy is 25 meV, for a Huang–Rhys factor of 1.1, which is only for information. The two states' parabolas cross 1.5 eV up, which is the classical barrier to capture without light. Any error in HSE06's gap passes into these energies.", "The charge +1 would be stable if its energy weren't taken to move with the valence-band top from r²SCAN to HSE06. In our runs HSE06 gave about two thirds of such defects a positive charge, so any level near that band may be wrong, and +1 may be stable.", "The level (0/−1) is probably shallow, since nearly all of its depth is the correction for the cell's size. At a charge of −3, where it isn't stable, the last carriers may be the band's own, which only so small a cell holds near the defect. Only the nearest neighbours are listed, so longer bonds may be left out."], "on_the_method": {"known_error": "Twenty donors' levels were 0.15 eV from measured ones on average, but the seven deeper than 0.1 eV were 0.4 off and the worst 1.4; formation energies were 0.5 eV off for Schottky and Frenkel pairs, nearly all in halides, and a like calculation of neutral oxygen vacancies was 0.8 eV off."}}, "run_times": {"this_property": ["Our DFT code, r²SCAN single point (12 atoms, 36 k-points): 18 s on 4 vCPUs (Intel Xeon).", "Our DFT code, HSE06 single point with band energies (12 atoms, 75 k-points, bands at 5 k-points): 4.8 min on 16 vCPUs (Intel Xeon).", "Our DFT code, r²SCAN single point with band energies (12 atoms, 75 k-points, bands at 4 k-points): 27 s on 4 vCPUs (Intel Xeon).", "Our DFT code, r²SCAN DFPT Γ-point phonons, permittivity and Born charges with their ground state (12 atoms, 147 k-points, further k-points of its own for the field's response): 4.9 min on 16 vCPUs (Intel Xeon).", "pydefect, finite-size charge corrections, 27 runs: 2 s each on 4 vCPUs (Intel Xeon), summing to 54 s.", "Its runs, timed or not, include those on the perfect crystal, and any on an element, but not those behind its hull of competing phases."]}}